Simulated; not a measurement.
{"series": "A molecule breaks one of a surface atom's bonds (the proton's relay: none; the surface: α-cristobalite SiO₂(101) with 4.9 single silanols per nm²; the site: 1; the bond: to CF₃; the atom's end groups: (CF₃); the atom's bonds to the solid: 3)", "what_changes": "the etchant", "about": "These values are gathered from the members' own records, and the series may have further members that aren't given here. A pair of members is compared in the methods that have both. The methods disagree on it if two put it in opposite orders, each by more than any stated margin, and it's otherwise too close to tell if one is within that margin. Signs are counted likewise. A percentage is null where the mean size is within the margin. Agreement between methods doesn't show that they're right.", "quantities": [{"quantity": "the barrier from the lowest earlier minimum on the surface to the saddle, in eV", "methods_and_checks": ["Plane-wave PAW DFT on slabs in VASP 6.6.1, with no zero-point terms. A learned potential proposed the structures, r²SCAN+rVV10 converged them, and any other method is a single point on those. Where 17 saddles from the same search were set against experiments, mostly for small molecules on silicon and metals, r²SCAN+rVV10's energy from the gas was off by 0.38 eV on average (70% of their mean size), and too low in 16. Against seven measured activation energies of eliminations from silanes, halodisilanes and germanes in the gas, r²SCAN+rVV10 with zero-point terms was off by 0.18 eV on average (8%), and missed our mark on the changes between like reactions (0.28 eV off, or about 100% of their mean size). On those molecules ωB97M-V (7%) and CCSD(T) (5%) met our marks. The highest step of one atom's removal didn't predict the measured activation energies of eight whole etches of Si and SiO₂, and missed our mark. Three of those, all by halogens or their atoms, had a stage for which no path to a stable product was found, and the other five were off by 0.8 eV on average (about 80%). These checks, and any counts of repeated searches, are from calculations in our DFT code, another code. The quickest 26 of 28 steps that were searched afresh in both codes had the same sort of outcome, though in one a search found only a part of the path. Their r²SCAN+rVV10 barriers and other energies differed by a mean 0.018 eV (under 2%), and by at most 0.05 eV but for two reaction energies (0.13 and 0.28 eV), whose searches probably found different products. The other 2 weren't compared. RPBE has no dispersion term, so can put a state that dispersion binds, as it does a large adsorbed molecule, far too high. The methods' agreement is therefore also counted without it. A value “on a cluster” is a hybrid's on the slab, corrected to the named method on a cluster that is cut from it, and so isn't independent of that hybrid's."], "members": [{"member": "HCl", "r²SCAN+rVV10": 2.63, "CCSD(T) on a cluster": 3.08, "HSE06-D3(BJ)": 2.79, "rev-vdW-DF2": 2.62, "RPBE": 2.81, "ωB97M-V on a cluster": 2.94}, {"member": "HF", "r²SCAN+rVV10": 2.38, "CCSD(T) on a cluster": 2.71, "HSE06-D3(BJ)": 2.58, "rev-vdW-DF2": 2.33, "RPBE": 2.45, "ωB97M-V on a cluster": 2.56}, {"member": "H₂O", "note": "Its own record lists a doubt. It counts from an adsorbed form off the path, and 0.81 eV of it in r²SCAN+rVV10 is only the rise from there to the path's start.", "r²SCAN+rVV10": 1.77, "HSE06-D3(BJ)": 1.94, "rev-vdW-DF2": 1.72, "RPBE": 1.97}], "agreement": {"margin": 0.03, "all methods but CCSD(T) on a cluster and RPBE and ωB97M-V on a cluster": {"on_each_member's_sign": {"agree": 3, "disagree": 0}, "on_each_pair's_order": {"agree": 3, "disagree": 0}}, "all methods": {"on_each_member's_sign": {"agree": 3, "disagree": 0}, "on_each_pair's_order": {"agree": 3, "disagree": 0}}, "HSE06-D3(BJ) against r²SCAN+rVV10": {"on_each_member's_sign": {"agree": 3, "disagree": 0}, "on_each_pair's_order": {"agree": 3, "disagree": 0}, "mean_difference": 0.177, "mean_absolute_difference_as_percent_of_the_mean_size": 7.8, "mean_absolute_difference_in_changes_between_members_as_percent_of_their_mean_size": 4.7}, "rev-vdW-DF2 against r²SCAN+rVV10": {"on_each_member's_sign": {"agree": 3, "disagree": 0}, "on_each_pair's_order": {"agree": 3, "disagree": 0}, "mean_difference": -0.0367, "mean_absolute_difference_as_percent_of_the_mean_size": 1.6, "mean_absolute_difference_in_changes_between_members_as_percent_of_their_mean_size": 4.7}, "RPBE against r²SCAN+rVV10": {"on_each_member's_sign": {"agree": 3, "disagree": 0}, "on_each_pair's_order": {"agree": 3, "disagree": 0}, "mean_difference": 0.15, "mean_absolute_difference_as_percent_of_the_mean_size": 6.6, "mean_absolute_difference_in_changes_between_members_as_percent_of_their_mean_size": 15.1}, "CCSD(T) on a cluster against r²SCAN+rVV10": {"on_each_member's_sign": {"agree": 2, "disagree": 0}, "on_each_pair's_order": {"agree": 1, "disagree": 0}, "mean_difference": 0.39, "mean_absolute_difference_as_percent_of_the_mean_size": 15.6, "mean_absolute_difference_in_changes_between_members_as_percent_of_their_mean_size": 48.0}, "ωB97M-V on a cluster against r²SCAN+rVV10": {"on_each_member's_sign": {"agree": 2, "disagree": 0}, "on_each_pair's_order": {"agree": 1, "disagree": 0}, "mean_difference": 0.245, "mean_absolute_difference_as_percent_of_the_mean_size": 9.8, "mean_absolute_difference_in_changes_between_members_as_percent_of_their_mean_size": 52.0}}}, {"quantity": "the largest rise on the whole way from the reactants to the products, any desorption included, in eV", "methods_and_checks": ["Plane-wave PAW DFT on slabs in VASP 6.6.1, with no zero-point terms. A learned potential proposed the structures, r²SCAN+rVV10 converged them, and any other method is a single point on those. Where 17 saddles from the same search were set against experiments, mostly for small molecules on silicon and metals, r²SCAN+rVV10's energy from the gas was off by 0.38 eV on average (70% of their mean size), and too low in 16. Against seven measured activation energies of eliminations from silanes, halodisilanes and germanes in the gas, r²SCAN+rVV10 with zero-point terms was off by 0.18 eV on average (8%), and missed our mark on the changes between like reactions (0.28 eV off, or about 100% of their mean size). On those molecules ωB97M-V (7%) and CCSD(T) (5%) met our marks. The highest step of one atom's removal didn't predict the measured activation energies of eight whole etches of Si and SiO₂, and missed our mark. Three of those, all by halogens or their atoms, had a stage for which no path to a stable product was found, and the other five were off by 0.8 eV on average (about 80%). These checks, and any counts of repeated searches, are from calculations in our DFT code, another code. The quickest 26 of 28 steps that were searched afresh in both codes had the same sort of outcome, though in one a search found only a part of the path. Their r²SCAN+rVV10 barriers and other energies differed by a mean 0.018 eV (under 2%), and by at most 0.05 eV but for two reaction energies (0.13 and 0.28 eV), whose searches probably found different products. The other 2 weren't compared. RPBE has no dispersion term, so can put a state that dispersion binds, as it does a large adsorbed molecule, far too high. The methods' agreement is therefore also counted without it. A value “on a cluster” is a hybrid's on the slab, corrected to the named method on a cluster that is cut from it, and so isn't independent of that hybrid's."], "members": [{"member": "HCl", "r²SCAN+rVV10": 2.63, "CCSD(T) on a cluster": 3.08, "HSE06-D3(BJ)": 2.79, "rev-vdW-DF2": 2.62, "RPBE": 2.81, "ωB97M-V on a cluster": 2.94}, {"member": "HF", "r²SCAN+rVV10": 2.38, "CCSD(T) on a cluster": 2.71, "HSE06-D3(BJ)": 2.58, "rev-vdW-DF2": 2.33, "RPBE": 2.45, "ωB97M-V on a cluster": 2.56}, {"member": "H₂O", "note": "Its own record lists a doubt. It counts from an adsorbed form off the path, and 0.81 eV of it in r²SCAN+rVV10 is only the rise from there to the path's start.", "r²SCAN+rVV10": 1.77, "HSE06-D3(BJ)": 1.94, "rev-vdW-DF2": 1.72, "RPBE": 1.97}], "agreement": {"margin": 0.03, "all methods but CCSD(T) on a cluster and RPBE and ωB97M-V on a cluster": {"on_each_member's_sign": {"agree": 3, "disagree": 0}, "on_each_pair's_order": {"agree": 3, "disagree": 0}}, "all methods": {"on_each_member's_sign": {"agree": 3, "disagree": 0}, "on_each_pair's_order": {"agree": 3, "disagree": 0}}, "HSE06-D3(BJ) against r²SCAN+rVV10": {"on_each_member's_sign": {"agree": 3, "disagree": 0}, "on_each_pair's_order": {"agree": 3, "disagree": 0}, "mean_difference": 0.177, "mean_absolute_difference_as_percent_of_the_mean_size": 7.8, "mean_absolute_difference_in_changes_between_members_as_percent_of_their_mean_size": 4.7}, "rev-vdW-DF2 against r²SCAN+rVV10": {"on_each_member's_sign": {"agree": 3, "disagree": 0}, "on_each_pair's_order": {"agree": 3, "disagree": 0}, "mean_difference": -0.0367, "mean_absolute_difference_as_percent_of_the_mean_size": 1.6, "mean_absolute_difference_in_changes_between_members_as_percent_of_their_mean_size": 4.7}, "RPBE against r²SCAN+rVV10": {"on_each_member's_sign": {"agree": 3, "disagree": 0}, "on_each_pair's_order": {"agree": 3, "disagree": 0}, "mean_difference": 0.15, "mean_absolute_difference_as_percent_of_the_mean_size": 6.6, "mean_absolute_difference_in_changes_between_members_as_percent_of_their_mean_size": 15.1}, "CCSD(T) on a cluster against r²SCAN+rVV10": {"on_each_member's_sign": {"agree": 2, "disagree": 0}, "on_each_pair's_order": {"agree": 1, "disagree": 0}, "mean_difference": 0.39, "mean_absolute_difference_as_percent_of_the_mean_size": 15.6, "mean_absolute_difference_in_changes_between_members_as_percent_of_their_mean_size": 48.0}, "ωB97M-V on a cluster against r²SCAN+rVV10": {"on_each_member's_sign": {"agree": 2, "disagree": 0}, "on_each_pair's_order": {"agree": 1, "disagree": 0}, "mean_difference": 0.245, "mean_absolute_difference_as_percent_of_the_mean_size": 9.8, "mean_absolute_difference_in_changes_between_members_as_percent_of_their_mean_size": 52.0}}}, {"quantity": "the saddle's energy from the gas, in eV", "methods_and_checks": ["Plane-wave PAW DFT on slabs in VASP 6.6.1, with no zero-point terms. A learned potential proposed the structures, r²SCAN+rVV10 converged them, and any other method is a single point on those. Where 17 saddles from the same search were set against experiments, mostly for small molecules on silicon and metals, r²SCAN+rVV10's energy from the gas was off by 0.38 eV on average (70% of their mean size), and too low in 16. Against seven measured activation energies of eliminations from silanes, halodisilanes and germanes in the gas, r²SCAN+rVV10 with zero-point terms was off by 0.18 eV on average (8%), and missed our mark on the changes between like reactions (0.28 eV off, or about 100% of their mean size). On those molecules ωB97M-V (7%) and CCSD(T) (5%) met our marks. The highest step of one atom's removal didn't predict the measured activation energies of eight whole etches of Si and SiO₂, and missed our mark. Three of those, all by halogens or their atoms, had a stage for which no path to a stable product was found, and the other five were off by 0.8 eV on average (about 80%). These checks, and any counts of repeated searches, are from calculations in our DFT code, another code. The quickest 26 of 28 steps that were searched afresh in both codes had the same sort of outcome, though in one a search found only a part of the path. Their r²SCAN+rVV10 barriers and other energies differed by a mean 0.018 eV (under 2%), and by at most 0.05 eV but for two reaction energies (0.13 and 0.28 eV), whose searches probably found different products. The other 2 weren't compared. RPBE has no dispersion term, so can put a state that dispersion binds, as it does a large adsorbed molecule, far too high. The methods' agreement is therefore also counted without it. A value “on a cluster” is a hybrid's on the slab, corrected to the named method on a cluster that is cut from it, and so isn't independent of that hybrid's."], "members": [{"member": "HCl", "r²SCAN+rVV10": 2.21, "CCSD(T) on a cluster": 2.67, "HSE06-D3(BJ)": 2.39, "rev-vdW-DF2": 2.25, "RPBE": 2.74, "ωB97M-V on a cluster": 2.54}, {"member": "HF", "r²SCAN+rVV10": 1.71, "CCSD(T) on a cluster": 2.05, "HSE06-D3(BJ)": 1.92, "rev-vdW-DF2": 1.72, "RPBE": 2.04, "ωB97M-V on a cluster": 1.89}, {"member": "H₂O", "note": "Its own record lists a doubt.", "r²SCAN+rVV10": 0.99, "CCSD(T) on a cluster": 1.29, "HSE06-D3(BJ)": 1.17, "rev-vdW-DF2": 1.01, "RPBE": 1.55, "ωB97M-V on a cluster": 1.14}], "agreement": {"margin": 0.03, "all methods but CCSD(T) on a cluster and RPBE and ωB97M-V on a cluster": {"on_each_member's_sign": {"agree": 3, "disagree": 0}, "on_each_pair's_order": {"agree": 3, "disagree": 0}}, "all methods": {"on_each_member's_sign": {"agree": 3, "disagree": 0}, "on_each_pair's_order": {"agree": 3, "disagree": 0}}, "HSE06-D3(BJ) against r²SCAN+rVV10": {"on_each_member's_sign": {"agree": 3, "disagree": 0}, "on_each_pair's_order": {"agree": 3, "disagree": 0}, "mean_difference": 0.19, "mean_absolute_difference_as_percent_of_the_mean_size": 11.6, "mean_absolute_difference_in_changes_between_members_as_percent_of_their_mean_size": 2.5}, "rev-vdW-DF2 against r²SCAN+rVV10": {"on_each_member's_sign": {"agree": 3, "disagree": 0}, "on_each_pair's_order": {"agree": 3, "disagree": 0}, "mean_difference": 0.0233, "mean_absolute_difference_as_percent_of_the_mean_size": 1.4, "mean_absolute_difference_in_changes_between_members_as_percent_of_their_mean_size": 2.5}, "CCSD(T) on a cluster against r²SCAN+rVV10": {"on_each_member's_sign": {"agree": 3, "disagree": 0}, "on_each_pair's_order": {"agree": 3, "disagree": 0}, "mean_difference": 0.367, "mean_absolute_difference_as_percent_of_the_mean_size": 22.4, "mean_absolute_difference_in_changes_between_members_as_percent_of_their_mean_size": 13.1}, "RPBE against r²SCAN+rVV10": {"on_each_member's_sign": {"agree": 3, "disagree": 0}, "on_each_pair's_order": {"agree": 3, "disagree": 0}, "mean_difference": 0.473, "mean_absolute_difference_as_percent_of_the_mean_size": 28.9, "mean_absolute_difference_in_changes_between_members_as_percent_of_their_mean_size": 18.9}, "ωB97M-V on a cluster against r²SCAN+rVV10": {"on_each_member's_sign": {"agree": 3, "disagree": 0}, "on_each_pair's_order": {"agree": 3, "disagree": 0}, "mean_difference": 0.22, "mean_absolute_difference_as_percent_of_the_mean_size": 13.4, "mean_absolute_difference_in_changes_between_members_as_percent_of_their_mean_size": 14.8}}}, {"quantity": "the adsorption energy, in eV", "methods_and_checks": ["Plane-wave PAW DFT on slabs in VASP 6.6.1, with no zero-point terms. A learned potential proposed the structures, r²SCAN+rVV10 converged them, and any other method is a single point on those. Where 17 saddles from the same search were set against experiments, mostly for small molecules on silicon and metals, r²SCAN+rVV10's energy from the gas was off by 0.38 eV on average (70% of their mean size), and too low in 16. Against seven measured activation energies of eliminations from silanes, halodisilanes and germanes in the gas, r²SCAN+rVV10 with zero-point terms was off by 0.18 eV on average (8%), and missed our mark on the changes between like reactions (0.28 eV off, or about 100% of their mean size). On those molecules ωB97M-V (7%) and CCSD(T) (5%) met our marks. The highest step of one atom's removal didn't predict the measured activation energies of eight whole etches of Si and SiO₂, and missed our mark. Three of those, all by halogens or their atoms, had a stage for which no path to a stable product was found, and the other five were off by 0.8 eV on average (about 80%). These checks, and any counts of repeated searches, are from calculations in our DFT code, another code. The quickest 26 of 28 steps that were searched afresh in both codes had the same sort of outcome, though in one a search found only a part of the path. Their r²SCAN+rVV10 barriers and other energies differed by a mean 0.018 eV (under 2%), and by at most 0.05 eV but for two reaction energies (0.13 and 0.28 eV), whose searches probably found different products. The other 2 weren't compared. RPBE has no dispersion term, so can put a state that dispersion binds, as it does a large adsorbed molecule, far too high. The methods' agreement is therefore also counted without it. A value “on a cluster” is a hybrid's on the slab, corrected to the named method on a cluster that is cut from it, and so isn't independent of that hybrid's."], "members": [{"member": "HCl", "r²SCAN+rVV10": -0.42, "CCSD(T) on a cluster": -0.4, "HSE06-D3(BJ)": -0.4, "rev-vdW-DF2": -0.37, "RPBE": -0.07, "ωB97M-V on a cluster": -0.4}, {"member": "HF", "r²SCAN+rVV10": -0.67, "CCSD(T) on a cluster": -0.66, "HSE06-D3(BJ)": -0.66, "rev-vdW-DF2": -0.6, "RPBE": -0.4, "ωB97M-V on a cluster": -0.67}, {"member": "H₂O", "note": "Its own record lists a doubt.", "r²SCAN+rVV10": -0.78, "HSE06-D3(BJ)": -0.77, "rev-vdW-DF2": -0.72, "RPBE": -0.42}], "agreement": {"margin": 0.03, "all methods but CCSD(T) on a cluster and RPBE and ωB97M-V on a cluster": {"on_each_member's_sign": {"agree": 3, "disagree": 0}, "on_each_pair's_order": {"agree": 3, "disagree": 0}}, "all methods": {"on_each_member's_sign": {"agree": 3, "disagree": 0}, "on_each_pair's_order": {"agree": 2, "disagree": 0, "too_close_to_tell": 1}}, "HSE06-D3(BJ) against r²SCAN+rVV10": {"on_each_member's_sign": {"agree": 3, "disagree": 0}, "on_each_pair's_order": {"agree": 3, "disagree": 0}, "mean_difference": 0.0133, "mean_absolute_difference_as_percent_of_the_mean_size": 2.1, "mean_absolute_difference_in_changes_between_members_as_percent_of_their_mean_size": 2.8}, "rev-vdW-DF2 against r²SCAN+rVV10": {"on_each_member's_sign": {"agree": 3, "disagree": 0}, "on_each_pair's_order": {"agree": 3, "disagree": 0}, "mean_difference": 0.06, "mean_absolute_difference_as_percent_of_the_mean_size": 9.6, "mean_absolute_difference_in_changes_between_members_as_percent_of_their_mean_size": 5.6}, "RPBE against r²SCAN+rVV10": {"on_each_member's_sign": {"agree": 3, "disagree": 0}, "on_each_pair's_order": {"agree": 2, "disagree": 0, "too_close_to_tell": 1}, "mean_difference": 0.327, "mean_absolute_difference_as_percent_of_the_mean_size": 52.4, "mean_absolute_difference_in_changes_between_members_as_percent_of_their_mean_size": 25.0}, "CCSD(T) on a cluster against r²SCAN+rVV10": {"on_each_member's_sign": {"agree": 2, "disagree": 0}, "on_each_pair's_order": {"agree": 1, "disagree": 0}, "mean_difference": 0.015, "mean_absolute_difference_as_percent_of_the_mean_size": 2.8, "mean_absolute_difference_in_changes_between_members_as_percent_of_their_mean_size": 4.0}, "ωB97M-V on a cluster against r²SCAN+rVV10": {"on_each_member's_sign": {"agree": 2, "disagree": 0}, "on_each_pair's_order": {"agree": 1, "disagree": 0}, "mean_difference": 0.01, "mean_absolute_difference_as_percent_of_the_mean_size": 1.8, "mean_absolute_difference_in_changes_between_members_as_percent_of_their_mean_size": 8.0}}}, {"quantity": "the reaction energy, in eV", "methods_and_checks": ["Plane-wave PAW DFT on slabs in VASP 6.6.1, with no zero-point terms. A learned potential proposed the structures, r²SCAN+rVV10 converged them, and any other method is a single point on those. Where 17 saddles from the same search were set against experiments, mostly for small molecules on silicon and metals, r²SCAN+rVV10's energy from the gas was off by 0.38 eV on average (70% of their mean size), and too low in 16. Against seven measured activation energies of eliminations from silanes, halodisilanes and germanes in the gas, r²SCAN+rVV10 with zero-point terms was off by 0.18 eV on average (8%), and missed our mark on the changes between like reactions (0.28 eV off, or about 100% of their mean size). On those molecules ωB97M-V (7%) and CCSD(T) (5%) met our marks. The highest step of one atom's removal didn't predict the measured activation energies of eight whole etches of Si and SiO₂, and missed our mark. Three of those, all by halogens or their atoms, had a stage for which no path to a stable product was found, and the other five were off by 0.8 eV on average (about 80%). These checks, and any counts of repeated searches, are from calculations in our DFT code, another code. The quickest 26 of 28 steps that were searched afresh in both codes had the same sort of outcome, though in one a search found only a part of the path. Their r²SCAN+rVV10 barriers and other energies differed by a mean 0.018 eV (under 2%), and by at most 0.05 eV but for two reaction energies (0.13 and 0.28 eV), whose searches probably found different products. The other 2 weren't compared. RPBE has no dispersion term, so can put a state that dispersion binds, as it does a large adsorbed molecule, far too high. The methods' agreement is therefore also counted without it. A value “on a cluster” is a hybrid's on the slab, corrected to the named method on a cluster that is cut from it, and so isn't independent of that hybrid's."], "members": [{"member": "HCl", "r²SCAN+rVV10": -1.28, "CCSD(T) on a cluster": -1.37, "HSE06-D3(BJ)": -1.38, "rev-vdW-DF2": -1.23, "RPBE": -1.37, "ωB97M-V on a cluster": -1.33}, {"member": "HF", "r²SCAN+rVV10": -1.82, "CCSD(T) on a cluster": -1.9, "HSE06-D3(BJ)": -1.8, "rev-vdW-DF2": -1.69, "RPBE": -1.96, "ωB97M-V on a cluster": -1.82}, {"member": "H₂O", "note": "Its own record lists a doubt.", "r²SCAN+rVV10": -1.5, "CCSD(T) on a cluster": -1.58, "HSE06-D3(BJ)": -1.5, "rev-vdW-DF2": -1.41, "RPBE": -1.53, "ωB97M-V on a cluster": -1.51}], "agreement": {"margin": 0.03, "all methods but CCSD(T) on a cluster and RPBE and ωB97M-V on a cluster": {"on_each_member's_sign": {"agree": 3, "disagree": 0}, "on_each_pair's_order": {"agree": 3, "disagree": 0}}, "all methods": {"on_each_member's_sign": {"agree": 3, "disagree": 0}, "on_each_pair's_order": {"agree": 3, "disagree": 0}}, "HSE06-D3(BJ) against r²SCAN+rVV10": {"on_each_member's_sign": {"agree": 3, "disagree": 0}, "on_each_pair's_order": {"agree": 3, "disagree": 0}, "mean_difference": -0.0267, "mean_absolute_difference_as_percent_of_the_mean_size": 2.6, "mean_absolute_difference_in_changes_between_members_as_percent_of_their_mean_size": 22.2}, "rev-vdW-DF2 against r²SCAN+rVV10": {"on_each_member's_sign": {"agree": 3, "disagree": 0}, "on_each_pair's_order": {"agree": 3, "disagree": 0}, "mean_difference": 0.09, "mean_absolute_difference_as_percent_of_the_mean_size": 5.9, "mean_absolute_difference_in_changes_between_members_as_percent_of_their_mean_size": 14.8}, "CCSD(T) on a cluster against r²SCAN+rVV10": {"on_each_member's_sign": {"agree": 3, "disagree": 0}, "on_each_pair's_order": {"agree": 3, "disagree": 0}, "mean_difference": -0.0833, "mean_absolute_difference_as_percent_of_the_mean_size": 5.4, "mean_absolute_difference_in_changes_between_members_as_percent_of_their_mean_size": 1.9}, "RPBE against r²SCAN+rVV10": {"on_each_member's_sign": {"agree": 3, "disagree": 0}, "on_each_pair's_order": {"agree": 3, "disagree": 0}, "mean_difference": -0.0867, "mean_absolute_difference_as_percent_of_the_mean_size": 5.7, "mean_absolute_difference_in_changes_between_members_as_percent_of_their_mean_size": 20.4}, "ωB97M-V on a cluster against r²SCAN+rVV10": {"on_each_member's_sign": {"agree": 3, "disagree": 0}, "on_each_pair's_order": {"agree": 3, "disagree": 0}, "mean_difference": -0.02, "mean_absolute_difference_as_percent_of_the_mean_size": 1.3, "mean_absolute_difference_in_changes_between_members_as_percent_of_their_mean_size": 9.3}}}]}